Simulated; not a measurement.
{"formula": "SrRuO3", "space_group": "Pnma", "property": "barrier to an atom's migration", "of": {"atom": "O", "mechanism": "vacancy", "path": "the easiest that leads in all three directions"}, "method": {"name": "r²SCAN in a supercell, on paths from nudged elastic bands in the learned potential PET-OMat", "program": "The DFT code, with UPET 0.3.1 and ASE 3.30 for the paths"}, "notes": ["The barrier is the least energy, above the lowest form of one isolated vacancy, at which the hops that were found join into one network in three directions. The energy to make the vacancy, its binding to other defects, and zero-point motion are left out.", "The supercell has 80 atoms and repeats every 11.1 Å, with the crystal's lattice held. The vacancy is neutral, since the crystal comes out as a metal. If the real one has a gap, its vacancy may be charged, and have another barrier.", "The potential's own values and the size corrections come from structures that the learned potential PET-OMat relaxed and DFT didn't. The potential was trained on PBE.", "Each energy has its own size correction, for the strain between the defect and its periodic copies, which the potential finds in a cell of 320 atoms.", "An element's sites are numbered in the order in which the structure lists them.", "Fixed settings of the search for hops, unless a run says otherwise: BFGS relaxes the defect's forms to 0.015 eV/Å or for 150 steps, whichever comes first. A band starts with 5 to 9 images between its ends, and has springs of 1 eV/Å² and the improved tangent. FIRE moves it to 0.3 eV/Å or for 25 steps, and then, with its top image climbing and looser limits for the others, to 0.04 eV/Å or for 80 steps. A band that passes a resting place is split there. A top image that hasn't settled is then moved on its own, by BFGS. A hop is given up if its ends relax to other places, if over 0.12 eV/Å is left on its top image, or if an atom jumps over 2.2 Å between images. In a larger cell BFGS relaxes each form and saddle to 0.01 eV/Å or for 110 steps, with a saddle kept from moving along its band. Any band still running 120 minutes into the search is stopped, and so is any relaxation at 180 minutes.", "Fixed settings of DFT's correction of a hop: it takes up to 10 quasi-Newton steps, which start from the potential's force constants and move no atom over 0.2 Å. They end once the next is predicted to change the energy by under 0.02 eV, or 0.06 after the last that is allowed, and that change is added. A saddle whose first forces reach 0.15 eV/Å (rms) is also tested by a step off it, if any step is left.", "The remaining notes are on the crystal's structure and ground state.", "Without a U, r²SCAN can turn an insulating oxide or halide with moments into a metal.", "r²SCAN can give a metal moments that are too large, or that the real one lacks, and can choose the wrong order."], "caution": "Some of these results are doubtful; see the notes after them.", "values": {"barrier_in_all_three_directions_eV": 1.82, "hops_calculated_in_DFT": [{"between": "O2 and O2", "length_Å": 2.79, "direction": "in the ac plane", "saddle_above_the_lowest_form_eV": 1.73}, {"between": "O2 and O1", "length_Å": 2.82, "direction": "along ⟨221⟩", "saddle_above_the_lowest_form_eV": 1.78}, {"between": "O2 and O1", "length_Å": 2.8, "saddle_above_the_lowest_form_eV": 1.82}, {"between": "O2 and O1", "length_Å": 2.82, "saddle_above_the_lowest_form_eV": 1.83}, {"between": "O2 and O2", "length_Å": 2.85, "saddle_above_the_lowest_form_eV": 1.83}, {"between": "O2 and O1", "length_Å": 2.81, "saddle_above_the_lowest_form_eV": 1.84}], "energy_above_the_lowest_form_eV": {"O2": 0.0, "O1": 0.04}, "neighbours_of_the_moving_atom": {"at_the_limiting_saddle": "1 Ru at 1.80 Å and 2 Sr at 2.36 to 2.47 Å", "nearest_other_atom_there": "O at 2.60 Å", "nearest_Ru_there_had_they_not_moved": "1.75 Å", "nearest_Ru_when_it_is_on_its_lattice_site": "2 at 1.99 Å"}, "size_correction_in_the_barrier_eV": -0.03, "by_the_learned_potential_alone": {"barrier_in_all_three_directions_eV": 1.39, "energies_along_the_limiting_hop_without_size_correction_eV": [0.0, 0.25, 0.94, 1.42, 1.13, 0.34, 0.01], "limiting_hop_bows_by_Å": 0.3}}, "structure": {"cell": {"a": 5.543, "b": 7.848, "c": 5.579}, "sites": [["Sr", "4c", 0.0227, 0.25, 0.4968], ["Ru", "4a", 0, 0, 0], ["O", "4c", 0.4957, 0.25, 0.556], ["O", "8d", 0.2206, 0.5291, 0.7208]], "relaxed_in": "r²SCAN", "starting_structure": "a calculated one from the Materials Project"}, "ground_state": {"method": "r²SCAN", "program": "dft", "energy_above_hull_meV_per_atom": 0, "magnetic_order": "ferromagnetic"}, "notes_on_the_results": {"notes": ["As the potential relaxes it, without DFT, the vacancy is lowest at O1. It is as low at O2.", "The supercell's net moment is 32.0 μB with the vacancy at rest, and 30.0 at the saddle. Each was started from one pattern of spins, and other states of the spins or orbitals, which weren't searched, could shift the barrier.", "On the potential's vacancy and saddle, r²SCAN found forces of 0.16 eV/Å (rms). Relaxing them in r²SCAN moved atoms by up to 0.09 Å. That took 2 steps for the vacancy and 2 steps for the saddle.", "The easiest path, which crosses the crystal along a, takes 1.73 eV, by a calculation that rests partly on structures which only the potential relaxed.", "To the potential this lattice is squeezed, with a mean pressure of 4.2 GPa, which can shift its own values. PET-OMat takes no spins as input, and learned mostly from parallel ones.", "In the supercell the potential has 1.39 eV for the saddle that limits its own easiest path, and on the same structures, with no atom moved, a second potential, MACE-MPA-0, has 1.02 eV.", "The search follows a limited number of forms and hops, and can miss a lower path. Of 12 candidate hops, 6 were followed to a saddle.", "The remaining notes are on the crystal's structure and ground state.", "The ground state leaves out spin–orbit coupling, which is strong on Ru, and can change or remove the moments, and with them the order and any gap."]}, "run_times": {"this_property": ["The learned potential PET-OMat, relaxations and nudged elastic bands for a vacancy's hops (79 atoms, at least 6 paths, minima and saddles relaxed again with 319 atoms): 2.7 min on 16 vCPUs (Intel Xeon).", "The learned potential PET-OMat, finite-difference Hessian to precondition DFT's steps, 8 runs (79 atoms): 44 to 60 s each on 4 vCPUs, summing to 7.0 min.", "r²SCAN single point, 25 runs (79 atoms, 72 k-points, spin-polarised): 9.6 to 35 min each on 16 vCPUs, summing to 11 h.", "Together these used 178 vCPU-hours."]}}